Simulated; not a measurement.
{"formula": "PdCuGe", "space_group": "C2/m", "property": "Bader charges", "method": {"name": "r²SCAN, with Bader's analysis of the density", "program": "our DFT code", "known_error": "In our tests on over 100 crystals, our DFT code's and VASP's mean charges of an element differed by 0.01 e in the median, and by about 0.3 e at most, in perchlorates, where our DFT code's match a calculation with all the electrons."}, "notes": ["A Bader charge is not an oxidation state: in a salt it's usually smaller, and in an alloy it also counts how the atoms share the space.", "Our own script averages the atoms' charges, and gives any maximum of the density on a bond between two like atoms of a non-metal or metalloid to those atoms.", "Electrons between the atoms, as in an electride, count as an atom's unless the density has a maximum there."], "structure": {"cell": {"a": 8.718, "b": 3.107, "c": 6.574, "beta": 104.17}, "sites": [["Pd", "4i", 0.1691, 0, 0.1378], ["Cu", "4i", 0.3657, 0, 0.5409], ["Ge", "4i", 0.0893, 0, 0.7451]], "relaxed_in": "r²SCAN", "starting_structure": "a calculated one from the Alexandria database"}, "values": {"mean_charges_e": {"Pd": -0.31, "Cu": 0.04, "Ge": 0.27}, "mean_basin_volumes_Å3": {"Pd": 17.2, "Cu": 11.6, "Ge": 14.4}}, "ground_state": {"method": "r²SCAN", "program": "our DFT code", "energy_above_hull_meV_per_atom": 76, "magnetic_order": "none"}, "run_times": {"this_property": ["Our DFT code, r²SCAN single point with Bader charges (6 atoms, 1,176 k-points): 45 s on 4 vCPUs (AMD EPYC)."]}}